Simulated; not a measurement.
{"formula": "CaZnSi2O6", "space_group": "C2/c", "property": "point defect", "of": {"defect": "Li on Ca's site"}, "method": {"name": "r²SCAN supercell at one k-point, searched from several starting structures in PBEsol, corrected for its size, and set against HSE06's band edges", "program": "VASP 6.6.1, with our DFT code for the band edges and the permittivity, and pydefect 0.10.1 for the correction", "known_error": "Twenty-four acceptors' levels were 0.26 eV from measured ones on average, and mostly too deep, and localised holes were up to 0.8 eV too deep; formation energies were 0.5 eV off for Schottky and Frenkel pairs, nearly all in halides, and a like calculation of neutral oxygen vacancies was 0.8 eV off."}, "notes": ["Charges from +1 to −1 were calculated, in a supercell of 80 atoms whose images lie 9.8 Å apart. There, at one mean-value k-point, away from Γ, VASP relaxed eight defect structures with PBEsol, and then, with r²SCAN, the best at each charge that the defect held. A relaxation stops, often at its first step in the second functional, once it is predicted to gain under 4 meV more in the first or 8 meV in the second, and that gain is counted. One that runs out of steps may have up to 50 meV left. The size correction (after Kumagai and Oba) uses a static permittivity of 8.1 to 10.8 by axis.", "The remaining notes are on the crystal's structure and ground state.", "The gap in r²SCAN is typically 20 to 30% too narrow, by our tests."], "caution": "Some of these results are doubtful; see the notes after them.", "structure": {"cell": {"a": 9.815, "b": 8.95, "c": 5.256, "beta": 105.93}, "sites": [["Ca", "4e", 0, 0.2009, 0.25], ["Zn", "4e", 0, 0.5943, 0.25], ["Si", "8f", 0.2136, 0.0927, 0.7699], ["O", "8f", 0.1164, 0.4111, 0.1439], ["O", "8f", 0.1396, 0.2492, 0.6775], ["O", "8f", 0.1499, 0.0186, 0.005]], "relaxed_in": "r²SCAN", "starting_structure": "a measured one from the Crystallography Open Database"}, "values": {"host_band_gap_eV": 6.17, "stable_charges": [0, -1], "further_charges_may_be_stable": true, "transition_levels": [{"charges": "0/-1", "above_valence_band_eV": 1.28, "below_conduction_band_eV": 4.9, "kind": "hole localised at the defect"}], "formation_energy_with_fermi_level_at_valence_band_top_eV": {"0": 1.73, "-1": 3.01}, "formation_energy_with_fermi_level_in_mid_gap_eV": -0.08, "growth_for_these_energies": {"favours_the_defect": "most", "chemical_potentials_from_elements_at_0_K_eV": {"Li": -3.19, "Ca": -6.22}, "in_equilibrium_with": ["the phases into which the crystal would decompose, in its place", "O₂ gas at 1000 K and 1 bar", "solid SiO₂ from the Materials Project", "solid CaSiO₃ from the Materials Project", "solid Zn₂SiO₄ from the Materials Project", "solid Li₂ZnSiO₄ from the Materials Project"]}, "unpaired_electrons": {"0": 1, "-1": 0}, "capture_of_a_carrier": {"charge_before": 0, "captures": "electron", "zero_phonon_line_eV": 4.89, "relaxation_energy_eV": 1.33, "mean_phonon_energy_meV": 78, "huang_rhys_factor": 17.0, "classical_barrier_to_nonradiative_capture_eV": 2.4, "emission_peak_if_radiative_eV": 3.57, "emission_width_at_300_K_eV": 0.8}}, "ground_state": {"method": "r²SCAN", "program": "our DFT code", "energy_above_hull_meV_per_atom": 10, "magnetic_order": "none"}, "notes_on_the_results": {"notes": ["Aligned by the mean electrostatic potential, HSE06's valence-band top lies 0.92 eV below r²SCAN's, and its conduction-band bottom 0.29 eV above r²SCAN's, whose gap is 4.97 eV with the supercell's settings. Unless it is said below, a deep level stays put while those edges move, so its depth changes by that edge's shift.", "At the level (0/−1) the hole is localised on a single O (one with 1 Li, 1 Si and 1 Zn neighbours). Its energy is taken from the orbital that it empties, in the distorted cell with that orbital filled, since r²SCAN would spread it out, and moves with the valence-band top from r²SCAN to HSE06. It isn't known whether the defect can turn positive, since no starting structure put a second hole into the first one's distortion.", "At a charge of −1, it has 4 O at 1.95 to 2.21 Å, where Ca had 8 O at 2.33 to 2.74 Å (of which 4 O are now 3.15 to 3.23 Å away), and lies 0.6 Å off the site. At a charge of 0 the defect has the localised hole. 78% of its orbital is on one O. The O's bond to Si, of 1.58 Å, lengthens by 0.09 Å, its bond to Zn, of 2.03 Å, lengthens by 0.20 Å, and its bond to Li, of 2.16 Å, lengthens by 0.25 Å.", "These energies put the crystal 10 meV per atom above its competing phases of other formulas, which is within the functional's error, so it is taken as level with them, which narrows the chemical potentials' range or fixes them.", "At a charge of 0 the defect can capture an electron from the conduction-band bottom, which frees 4.89 eV. The atoms then move, by 2.3 amu^½ Å in mass-weighted distance, and give 1.33 eV to phonons, so the emission peaks at 3.57 eV. Of that relaxation, 0.42 eV is the correction for the cell's size, mostly for the ions' polarisation beyond it. The motion and its forces are only those within the cell. By the forces that set off that motion, the phonons' mean energy is 78 meV, and so the Huang–Rhys factor is 17. That makes the band 0.76 eV wide at half its height in the cold, and 0.80 eV at 300 K. The two states' parabolas cross 2.4 eV up, which is the classical barrier to capture without light. Any error in HSE06's gap passes into these energies. Stiff modes rule the phonons' mean energy, so the Huang–Rhys factor is a lower bound. In our tests in GaN, this method's emission peaks were 0.15 to 0.9 eV too low.", "By this method a hole also traps itself in the perfect crystal, by 0.58 eV, so no more than the rest of its depth binds it to the defect.", "O₂ is taken as no richer than at 1000 K and 1 bar, and all else is at 0 K. With the Fermi level less than 3.17 eV below the conduction-band bottom its energy is below zero, so it would form until it had pushed the Fermi level back.", "Only the nearest neighbours are listed, so longer bonds may be left out. HSE06 often makes so wide a gap too narrow, by a few tenths of an eV or, in the widest, by over 2 eV, so levels may lie further from one edge or both than is given, and one just inside the true gap may be missed. The edges' error also passes into the formation energies of charged states, and of those with a shallow or localised carrier."]}, "run_times": {"this_property": ["Our DFT code, r²SCAN single point (20 atoms, 45 k-points): 12 s on 4 vCPUs (AMD EPYC).", "Our DFT code, HSE06 single point with band energies (20 atoms, 30 k-points, bands at 2 k-points): 49 s on 16 vCPUs (AMD EPYC).", "Our DFT code, r²SCAN single point with band energies (20 atoms, 90 k-points, bands at 4 k-points): 29 s on 4 vCPUs (AMD EPYC).", "Our DFT code, r²SCAN DFPT Γ-point phonons, permittivity and Born charges with their ground state (20 atoms, 45 k-points, further k-points of its own for the field's response): 28 s on 16 vCPUs (AMD EPYC).", "pydefect, finite-size charge corrections, 16 runs: 2 to 4 s each on 4 vCPUs (AMD EPYC), summing to 46 s.", "Its runs, timed or not, include those on the perfect crystal, and any on an element, but not those behind its hull of competing phases."]}}